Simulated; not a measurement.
{"formula": "Ba4Hf3S10", "space_group": "I4/mmm", "property": "spin–orbit splittings at the band edges", "method": {"name": "r²SCAN with spin–orbit coupling", "program": "dft", "known_error": "In our tests on 11 semiconductors with no atom heavier than tellurium, r²SCAN's split-off energies were typically 5% under the measured ones (in Carrier and Wei, arXiv:cond-mat/0403409), while its gaps are usually too narrow, and its spin splittings have had only one test against measurement (Sakano et al., arXiv:1205.3005)."}, "notes": ["The bands, and so the gap, were made self-consistent with spin–orbit coupling, with no atom moved.", "The crystal has an inversion, which with time reversal keeps every level twofold, so no band's spins are split.", "Coordinates of k are in the reciprocal axes of the conventional cell."], "caution": "The crystal's structure or ground state is in some doubt; see the notes after the results.", "structure": {"cell": {"a": 4.962, "c": 35.461}, "sites": [["Ba", "4e", 0, 0, 0.2999], ["Ba", "4e", 0, 0, 0.4322], ["Hf", "2a", 0, 0, 0], ["Hf", "4e", 0, 0, 0.1425], ["S", "4c", 0, 0.5, 0], ["S", "4e", 0, 0, 0.0703], ["S", "4e", 0, 0, 0.2125], ["S", "8g", 0, 0.5, 0.1388]], "relaxed_in": "r²SCAN+rVV10", "starting_structure": "a calculated one from the Materials Project"}, "values": {"r²SCAN_gap_without_the_coupling_eV": 0.98, "r²SCAN_gap_with_the_coupling_eV": 0.96, "valence_top_at": "zone-boundary point k = (0.5, 0.5, 0)", "conduction_bottom_at": "Γ", "valence_spin_splitting_meV": 0, "valence_spin_splitting_coefficient_α_eV_Å": 0, "conduction_spin_splitting_meV": 0, "conduction_spin_splitting_coefficient_α_eV_Å": 0}, "ground_state": {"method": "r²SCAN+rVV10", "program": "dft", "energy_above_hull_meV_per_atom": 10, "magnetic_order": "none"}, "notes_on_the_results": {"notes": ["Without the coupling, the conduction edge at Γ has three levels within 225 meV. With it, the second pair of levels there lies 34 meV higher than the first, and the third 230 meV higher. The closest fit to one threefold level has a split-off energy of 31 meV. That doesn't count as a value, since unrelated levels can fit so small an energy by chance.", "Without the coupling, the valence edge isn't a threefold level that lies clear of the other bands, so it gets no split-off energy.", "The remaining notes are on the crystal's structure and ground state.", "At its size, the gap in r²SCAN+rVV10 is typically 20 to 40% too narrow, by our tests, and can be under half the real one."]}, "run_times": {"this_property": ["r²SCAN single point, 2 runs (17 atoms): 8 s (25 k-points) and 20 s (128 k-points) on 4 vCPUs (AMD EPYC).", "r²SCAN single point with band energies (17 atoms, 49 k-points, bands at 44 k-points): 11 s on 16 vCPUs (AMD EPYC).", "r²SCAN single point with band energies (17 atoms, 49 k-points, bands at 7 k-points): 17 s on 4 vCPUs (AMD EPYC).", "r²SCAN+SOC single point with band energies (17 atoms, 49 k-points, with a search for the band edges): 4.5 min on 16 vCPUs (AMD EPYC).", "Together these used 77 vCPU-minutes."]}}